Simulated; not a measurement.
{"material": "P4/mcc TaTe₄(110) on P4₂/nmc Nb₄O₅(100)", "family": "joints between two conductors", "design": {"substrate": "Nb4O5", "film": "TaTe4", "fit": 1}, "method": "One abrupt interface between two stoichiometric slabs in vacuum, at 0 K, with the film strained to the substrate. Indices are on the axes of each space group's standard setting. Each crystal was relaxed beforehand in r²SCAN+rVV10 in VASP. The learned potential PET-MAD ranked its faces and endings, and with D3 chose the arrangement, and but for magnetic metals and some other magnets set the film's thinning and inner displacements and each slab's far face, which DFT holds as they are. r²SCAN+rVV10 in our DFT code (PAW, 480 eV, dipole correction) relaxed up to 6 Å on each side of the interface, and the same atoms of each slab alone, for up to three pairs of endings. The values are those of the pair with the highest work of separation less the cost of its two cuts, which is the potential's less what the bare slabs gain in DFT.", "check_against_measurements": {"summary": "The works were compared with published values for 30 pairs. The 6 pairs of solid elements, whose values rest on estimated surface energies, were 0.27 J/m² off (root mean square), but the 24 of a metal on a carbide, nitride or boride, mostly measured as liquid drops and then raised by 28% (the median by which the solid metals' calculated surface energies exceed their liquids' measured surface tensions), were 1.3 J/m² too high on average, and their differences hardly beat predicting none (1.15 against 1.26 J/m²). The work functions of 41 faces, nearly all of elements, were 0.31 eV off, and 0.11 eV too low on average. Works between other compounds, and the distance, are unchecked. About a fifth of the library was added after this comparison: most of its magnets, ordered alloys and semimetals, every crystal of over 24 atoms, and those with Pr, Nd or a noble gas.", "properties": {"work of separation": {"bar": "missed, with an error in a change of 1.18 J/m², against a bar of 0.45 and 1.44 for predicting no change", "least_change_taken_as_resolved": "1.45 J/m²"}, "contact potential": {"bar": "missed, with an error in a change of 0.41 eV, against a bar of 0.30 and 0.82 for predicting no change", "least_change_taken_as_resolved": "0.45 eV"}}}, "warnings": ["Nothing tests how far the two crystals would react in time, or whether this interface could be grown. Other faces, endings or oxygen contents can give very different values."], "caution": "Some of these results are doubtful; see the notes after them.", "substrate": {"formula": "Nb4O5", "space_group": "P4_2/nmc", "lattice_lengths_A": [6.645, 6.645, 4.8], "face": "(100)", "cells_in_the_ending": 1, "outer_planes_before_relaxing": "Nb₂O, NbO₂ at 1.4 Å, NbO₂ at 1.9 Å", "on_the_relaxed_bare_face": "each element's outermost atom lies at a depth of 0.0 Å for O and 1.1 Å for Nb", "bare_work_function_eV": 4.25}, "film": {"formula": "TaTe4", "space_group": "P4/mcc", "lattice_lengths_A": [6.552, 6.552, 6.866], "face": "(110)", "cells_in_the_ending": 1, "outer_planes_before_relaxing": "Te₂, Te₂ at 1.3 Å, Ta₂ at 2.2 Å", "on_the_relaxed_bare_face": "each element's outermost atom lies at a depth of 0.0 Å for Te and 2.2 Å for Ta", "note": "The lattice lengths are the unstrained crystal's, and the bare levels the strained film's.", "bare_work_function_eV": 3.93}, "fit": "1 cell of TaTe₄(110) on 2 of Nb₄O₅(100), with [001] along [010], in 63.8 Å² and 102 atoms; the film is strained by +3.6% and −3.2% in the plane and −0.9% along its normal", "values": {"work_of_separation_J_per_m2": 2.15, "shortest_distance_across_A": 2.77, "contact_potential_eV": -0.31}, "standard_errors": {}, "definitions": {"work_of_separation_J_per_m2": "The energy to part the interface into two relaxed slabs, with the film still strained.", "shortest_distance_across_A": "The shortest distance between an atom of the substrate and one of the film.", "contact_potential_eV": "The film's work function less the substrate's, on the bare faces that join."}, "search": ["the learned potential PET-MAD, with D3's dispersion, relaxed 30 placings of 3 pairs of endings, and has a work of separation of 2.18 J/m² for this one", "Nb₄O₅ ends, before relaxing and in one cell of its face, in Nb₂O, NbO₂ at 1.4 Å, NbO₂ at 1.9 Å", "TaTe₄ ends, before relaxing and in one cell of its face, in Te₂, Te₂ at 1.3 Å, Ta₂ at 2.2 Å"], "other_endings": ["in the same DFT with Nb₄O₅ ending in NbO₂, NbO₂ at 0.6 Å, Nb₂O at 2.0 Å, which ranks 1.35 J/m² behind: contact potential +0.60 eV and work of separation 0.85 J/m², with a bare work function of 3.34 eV for Nb₄O₅ and Te–Nb nearest across (its joined cell's furthest atom, of Te, moved 0.46 Å)", "in the same DFT with Nb₄O₅ ending in NbO₂, Nb₂O at 1.4 Å, NbO₂ at 2.8 Å, which ranks 1.44 J/m² behind: contact potential −0.16 eV and work of separation 0.83 J/m², with a bare work function of 4.10 eV for Nb₄O₅ and Te–Nb nearest across (its joined cell's furthest atom, of Te, moved 2.41 Å; less sure, for a rearranged joined cell and the start of a reaction or of mixing)"], "bonding": "shortest distance across 2.77 Å (Te–Nb, the film's atom first); contacts within 1.17 times their covalent radii and 0.7 Å of both atoms' shortest: Te–Nb 15.7 per nm² at 2.77–3.05 Å", "structure": {"cell_A": [[0.0, 6.645, 0.0], [-9.6, 0.0, 0.0], [0.0, 0.0, 40.32]], "symbols": "Nb O O O O Nb Nb Nb O Nb O O O O Nb Nb Nb O Nb O O O O Nb Nb Nb O Nb O O O O Nb Nb Nb O Nb O O O O Nb Nb Nb O Nb O O O O Nb Nb Nb O Nb O O O O Nb Nb Nb O Nb O O O O Nb Nb Nb O Te Te Te Te Ta Ta Te Te Te Te Te Te Te Te Ta Ta Te Te Te Te Te Te Te Te Ta Ta Te Te Te Te", "substrate_atoms": 72, "positions_from_the_learned_potential_A": [[-0.97, 3.32, 7.21], [-4.88, 1.56, 6.89], [-4.87, 5.09, 6.88], [-2.4, 1.93, 7.36], [-2.4, 4.71, 7.36], [-1.38, 0.0, 7.49], [-3.77, 5.3, 8.71], [-3.77, 1.34, 8.71], [-4.77, 3.32, 8.83], [-1.39, 0.0, 10.1], [-2.39, 1.88, 10.18], [-2.39, 4.76, 10.18], [-4.79, 1.43, 10.64], [-4.79, 5.21, 10.64], [-1.01, 3.32, 10.78], [-3.38, 4.68, 12.08], [-3.38, 1.96, 12.08], [-2.4, 0.0, 12.08], [-0.98, 3.32, 13.44], [-4.8, 1.42, 13.5], [-4.8, 5.23, 13.5], [-2.4, 1.9, 13.97], [-2.4, 4.75, 13.97], [-1.41, 6.64, 14.01], [-3.83, 5.28, 15.38], [-3.83, 1.36, 15.38], [-4.92, 3.32, 15.48], [-1.35, 0.0, 16.73], [-2.33, 1.91, 16.7], [-2.33, 4.74, 16.7], [-4.75, 1.44, 17.35], [-4.75, 5.2, 17.35], [-0.95, 3.32, 17.38], [-3.17, 4.69, 18.6], [-3.17, 1.96, 18.6], [-2.41, 0.0, 18.54], [-5.77, 3.32, 7.21], [-0.08, 1.56, 6.89], [-0.07, 5.09, 6.88], [-7.2, 1.93, 7.36], [-7.2, 4.71, 7.36], [-6.18, 0.0, 7.49], [-8.57, 5.3, 8.71], [-8.57, 1.34, 8.71], [-9.57, 3.32, 8.83], [-6.19, 0.0, 10.1], [-7.19, 1.88, 10.18], [-7.19, 4.76, 10.18], [-9.59, 1.43, 10.64], [-9.59, 5.21, 10.64], [-5.81, 3.32, 10.78], [-8.18, 4.68, 12.08], [-8.18, 1.96, 12.08], [-7.2, 0.0, 12.08], [-5.78, 3.32, 13.44], [0.0, 1.42, 13.5], [0.0, 5.23, 13.5], [-7.2, 1.9, 13.97], [-7.2, 4.74, 13.97], [-6.23, 6.64, 14.02], [-8.6, 5.28, 15.41], [-8.6, 1.36, 15.41], [-0.02, 3.32, 15.45], [-6.16, 0.0, 16.74], [-7.16, 1.9, 16.81], [-7.17, 4.74, 16.81], [-9.56, 1.42, 17.39], [-9.56, 5.22, 17.39], [-5.77, 3.32, 17.45], [-8.1, 4.77, 18.78], [-8.1, 1.87, 18.77], [-7.27, 6.64, 18.48], [-6.97, 0.0, 33.43], [-5.8, 3.32, 33.44], [-4.4, 0.0, 32.46], [-8.36, 3.33, 32.46], [-6.38, 4.99, 31.2], [-6.38, 1.67, 31.19], [-8.65, 6.64, 30.52], [-4.11, 3.32, 30.53], [-5.49, 0.0, 29.02], [-7.27, 3.32, 29.03], [-2.52, 6.64, 29.03], [-0.65, 3.31, 29.03], [-8.96, 6.63, 27.67], [-3.81, 3.33, 27.68], [-1.58, 4.98, 26.83], [-1.58, 1.66, 26.83], [-3.8, 0.01, 25.99], [-8.96, 3.31, 25.99], [-0.71, 6.64, 24.67], [-2.48, 3.32, 24.63], [-7.34, 0.0, 24.59], [-5.49, 3.32, 24.15], [-4.06, 6.64, 23.09], [-8.51, 3.32, 22.98], [-6.49, 5.27, 22.3], [-6.49, 1.37, 22.3], [-8.76, 0.0, 21.08], [-1.0, 3.33, 20.14], [-4.81, 6.64, 20.35], [-6.04, 3.32, 20.25]], "relaxed_positions_A": [[-0.97, 3.32, 7.21], [-4.88, 1.56, 6.89], [-4.87, 5.09, 6.88], [-2.4, 1.93, 7.36], [-2.4, 4.71, 7.36], [-1.38, 0.0, 7.49], [-3.77, 5.3, 8.71], [-3.77, 1.34, 8.71], [-4.77, 3.32, 8.83], [-1.39, 0.0, 10.1], [-2.39, 1.88, 10.18], [-2.39, 4.76, 10.18], [-4.79, 1.43, 10.64], [-4.79, 5.21, 10.64], [-1.01, 3.32, 10.78], [-3.38, 4.68, 12.08], [-3.38, 1.96, 12.08], [-2.4, 0.0, 12.08], [-0.98, 3.32, 13.44], [-4.8, 1.42, 13.5], [-4.8, 5.23, 13.5], [-2.4, 1.9, 13.98], [-2.4, 4.75, 13.98], [-1.4, 6.64, 14.01], [-3.81, 5.28, 15.39], [-3.81, 1.36, 15.39], [-4.86, 3.32, 15.48], [-1.29, -0.0, 16.72], [-2.31, 1.9, 16.73], [-2.31, 4.74, 16.73], [-4.72, 1.45, 17.35], [-4.72, 5.19, 17.35], [-0.95, 3.32, 17.49], [-3.13, 4.84, 18.6], [-3.13, 1.81, 18.6], [-2.22, -0.0, 18.7], [-5.77, 3.32, 7.21], [-0.08, 1.56, 6.89], [-0.07, 5.09, 6.88], [-7.2, 1.93, 7.36], [-7.2, 4.71, 7.36], [-6.18, 0.0, 7.49], [-8.57, 5.3, 8.71], [-8.57, 1.34, 8.71], [-9.57, 3.32, 8.83], [-6.19, 0.0, 10.1], [-7.19, 1.88, 10.18], [-7.19, 4.76, 10.18], [-9.59, 1.43, 10.64], [-9.59, 5.21, 10.64], [-5.81, 3.32, 10.78], [-8.18, 4.68, 12.08], [-8.18, 1.96, 12.08], [-7.2, 0.0, 12.08], [-5.78, 3.32, 13.44], [0.0, 1.42, 13.5], [0.0, 5.23, 13.5], [-7.2, 1.9, 13.99], [-7.2, 4.75, 13.99], [-6.22, 6.64, 14.03], [-8.61, 5.27, 15.42], [-8.61, 1.37, 15.42], [-0.01, 3.32, 15.48], [-6.1, 0.0, 16.72], [-7.15, 1.9, 16.78], [-7.15, 4.75, 16.78], [-9.54, 1.42, 17.4], [-9.54, 5.22, 17.4], [-5.8, 3.32, 17.47], [-8.02, 4.79, 18.72], [-8.02, 1.85, 18.72], [-7.19, 6.64, 18.47], [-7.13, 0.01, 33.5], [-5.96, 3.33, 33.51], [-4.56, 0.01, 32.52], [-8.52, 3.33, 32.53], [-6.54, 4.99, 31.26], [-6.54, 1.67, 31.26], [-8.81, 6.65, 30.59], [-4.27, 3.33, 30.6], [-5.65, 0.01, 29.09], [-7.43, 3.33, 29.09], [-2.67, 6.65, 29.1], [-0.8, 3.32, 29.1], [-9.12, 6.63, 27.74], [-3.96, 3.33, 27.75], [-1.74, 4.98, 26.9], [-1.74, 1.66, 26.9], [-3.96, 0.01, 26.06], [-9.12, 3.31, 26.06], [-0.83, 6.64, 24.76], [-2.62, 3.33, 24.72], [-7.44, 0.0, 24.54], [-5.64, 3.32, 24.24], [-4.1, 6.65, 23.14], [-8.54, 3.32, 22.92], [-6.52, 5.26, 22.31], [-6.52, 1.39, 22.31], [-8.78, -0.0, 21.02], [-1.53, 3.32, 20.29], [-4.83, 6.64, 20.37], [-6.13, 3.32, 20.22]], "largest_force_eV_per_A": 0.068}, "notes_on_the_results": {"warnings": ["The joined cell has rearranged, moving an atom of Te in TaTe₄ by 3.0 Å, and another search could end elsewhere.", "The crystals have begun to react or mix, and the values include that. These atoms have lost at least half of their shortest bonds to their own crystal, and are bonded to the other: 1 Te of TaTe₄ (from Ta to Nb).", "Alone, the slab of Nb₄O₅ has rearranged, moving an atom of O by 1.4 Å. Its bare levels are that slab's, and the work is measured against it."]}, "run_times": ["structure search with the learned potential PET-MAD and D3 (102 atoms): 322 s on 16 vCPUs (Intel Xeon).", "r²SCAN+rVV10 relaxation of a slab in our DFT code, 7 runs (30 to 102 atoms): 68 to 795 s each on 16 vCPUs (Intel Xeon).", "r²SCAN+rVV10 single point of a slab in our DFT code, 7 runs (30 to 102 atoms): 71 to 394 s each on 16 vCPUs (Intel Xeon)."]}